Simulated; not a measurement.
{"formula": "TlCuSe2", "space_group": "I-42d", "property": "each d shell's own U and V, and the gap and moments with them", "method": {"name": "linear response for U and V, starting from the crystal as relaxed in r²SCAN", "program": "dft", "settings": {"element": "Cu"}, "run_in": "PBEsol+U+V", "as_run": ["Linear response in the DFT code, in PBEsol, gives this crystal no U. Cu has a full d shell, with every orbital at least 97% filled, and a full shell barely responds to a shift of its levels, so that a U from it would mean nothing."], "in_general": "U, the repulsion within a d shell, and V, that with the ligands' p shells, come from their occupations' response to shifted levels, self-consistently in PBEsol, on the ground state's structure and magnetic order. A U belongs to its functional and orbitals, here the 2+ ions'. Gaps missed measured ones by 0.7 eV on average. A 3d oxide's valence top can be falsely O p, as in LiCoO₂. The DFT code calculates the states, their responses and each U and V. Our own scripts take means, gaps and orbitals' shares from its outputs, and the middle of any V that it gives only as a range."}, "structure": {"cell": {"a": 5.891, "c": 11.845}, "sites": [["Tl", "4a", 0, 0, 0], ["Cu", "4b", 0, 0, 0.5], ["Se", "8d", 0.2961, 0.25, 0.125]], "relaxed_in": "r²SCAN", "starting_structure": "a measured one from the Crystallography Open Database"}, "values": {"mean_U_by_linear_response_in_eV": null, "mean_V_to_the_ligands_by_linear_response_in_eV": null, "band_gap_by_PBEsol+U+V_in_eV": null, "largest_moment_of_an_atom_by_PBEsol+U+V_in_μB": null, "d_share_of_the_valence-band_top_by_PBEsol+U+V_in_%": null}, "notes_on_the_results": {"notes": ["Linear response in the DFT code, in PBEsol, gives this crystal no U. Cu has a full d shell, with every orbital at least 97% filled, and a full shell barely responds to a shift of its levels, so that a U from it would mean nothing."]}, "run_times": {"this_calculation": ["PBEsol+U+V ground state (8 atoms, 3×3×3 k-mesh): 5 s on 16 vCPUs (Intel Xeon)."]}}